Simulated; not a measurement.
{"formula": "CaNiRh2B", "space_group": "P4/mmm", "property": "relaxed structure and formation energy", "method": {"name": "r²SCAN", "program": "dft", "known_error": "On magnetic metals in our tests, it missed measured formation enthalpies by 0.08 eV per atom and volumes by 2% on average. Its competing phases and elements may have used any of our builds. Put on one zero, their energies agreed within 0.13 meV per atom in nine of ten, but about one magnetic run in fifty ended in another state."}, "notes": ["A learned potential took the relaxation's first steps, and DFT finished it. No distortion of lower symmetry was looked for, except any that an order of spins or orbitals brings, so the crystal may be unstable against one.", "The hull is built from a list of measured and predicted phases of these elements, in the same method. Most of those were relaxed by a learned potential and then loosely by DFT, which in a few left the potential's cell as it was.", "In our tests the cohesive energies of 22 transition metals missed by 0.4 eV per atom on average, and a compound carries its elements' errors in proportion.", "The states at the Fermi level are averaged over about 0.1 eV.", "Our list of phases has no other structure of this formula, so none was compared.", "r²SCAN can give a metal moments that are too large, or that the real one lacks, and can choose the wrong order."], "structure": {"cell": {"a": 4.17, "c": 3.977}, "sites": [["Ca", "1a", 0, 0, 0], ["Ni", "1c", 0.5, 0.5, 0], ["Rh", "2e", 0, 0.5, 0.5], ["B", "1d", 0.5, 0.5, 0.5]], "relaxed_in": "r²SCAN", "before_relaxation": {"source": "a calculated one from the Alexandria database", "space_group": "P4/mmm", "cell": {"a": 4.208, "c": 4.02}, "sites": [["Ca", "1a", 0, 0, 0], ["Ni", "1c", 0.5, 0.5, 0], ["Rh", "2e", 0, 0.5, 0.5], ["B", "1d", 0.5, 0.5, 0.5]]}}, "values": {"formation_energy_eV_per_atom": -0.426, "energy_above_hull_meV_per_atom": 89, "cohesive_energy_eV_per_atom": 5.19, "band_gap_eV": 0.0, "states_at_fermi_level_per_eV_per_atom": 0.52, "unenhanced_sommerfeld_coefficient_mJ_per_K2_per_mol_of_atoms": 1.22, "density_g_per_cm3": 7.57, "volume_Å3_per_atom": 13.84, "magnetic_order": "ferromagnetic", "kind_of_order_is_decided_in_this_method": true, "net_moment_μB_per_formula_unit": 0.71, "dimensions_of_bonding": 3, "is_polar": false, "nearest_neighbours_Å": {"Ni–B": 1.99, "Rh–B": 2.09, "Ca–Rh": 2.88}, "neighbours": {"Ca": "8 Rh at 2.88 Å and 4 Ni at 2.95 Å [cuboctahedron]", "Ni": "2 B at 1.99 Å (180° apart), 8 Rh at 2.88 Å and 4 Ca at 2.95 Å", "Rh": "2 B at 2.09 Å (180° apart), 4 Ca at 2.88 Å, 4 Ni at 2.88 Å and 4 Rh at 2.95 Å", "B": "2 Ni at 1.99 Å and 4 Rh at 2.09 Å [BNi₂Rh₄ octahedron]"}, "shortest_distances_of_other_pairs_Å": {"Ca–Ca": 3.98, "Ni–Ni": 3.98}, "lowest_mixture_of_other_formulas": [{"formula": "CaRh3B2", "space_group": "P6/mmm", "share_of_atoms": 0.6, "formation_energy_eV_per_atom": -0.687, "structure_is_from": "the Materials Project"}, {"formula": "CaNiRh", "space_group": "P4_122", "share_of_atoms": 0.3, "formation_energy_eV_per_atom": -0.345, "structure_is_from": "our own calculations"}, {"formula": "Ni", "share_of_atoms": 0.1}], "energy_above_that_mixture_meV_per_atom": 89}, "notes_on_the_results": {"notes": ["The formation energy is relative to fcc Ca, ferromagnetic fcc Ni, fcc Rh and α-rhombohedral B."]}, "run_times": {"relaxation_and_ground_state": ["The learned potential PET-OMat, first guess at the structure, which DFT may not use (5 atoms): 7 s on 4 vCPUs (Intel Xeon).", "r²SCAN single point, 15 runs: from 7 s (5 atoms, 128 k-points, spin-polarised) to 27 s (10 atoms, 320 k-points, spin-polarised, light settings) on 4 vCPUs (AMD EPYC), summing to 3.3 min.", "r²SCAN single point, 3 runs (spin-polarised): from 10 s (10 atoms, 7×7×7 k-mesh, light settings) to 33 s (20 atoms, 256 k-points, light settings) on 16 vCPUs (AMD EPYC), summing to 54 s.", "r²SCAN relaxation (5 atoms, 588 k-points, spin-polarised, 5 steps): 17 s on 4 vCPUs (AMD EPYC).", "r²SCAN single point with band energies (5 atoms, 1,458 k-points, bands at 283 k-points, spin-polarised): 14 s on 16 vCPUs (AMD EPYC).", "Together these used 33 vCPU-minutes."]}}